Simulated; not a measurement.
{"formula": "Sc2Pd5In", "space_group": "Pbam", "property": "plasma frequency and Fermi velocity", "method": {"name": "r²SCAN", "program": "The DFT code and BoltzTraP2 26.3.1", "known_error": "In our tests on 28 metals, its plasma frequencies missed the measured ones by 13% in the median and were mostly too high, most of all in the magnets Fe and FeSn, at 1.7 and 2.6 times the measured."}, "notes": ["BoltzTraP2 interpolated the bands from 2424 irreducible k-points. The sums over the Fermi surface are at 300 K, without spin–orbit coupling. The plasma frequency is Drude's, unscreened. All electrons are taken to have one mean free path λ, which isn't calculated. Correlations that make electrons heavier are left out."], "structure": {"cell": {"a": 5.698, "b": 11.177, "c": 4.155}, "sites": [["Sc", "4g", 0.1912, 0.1411, 0], ["Pd", "2b", 0, 0, 0.5], ["Pd", "4g", 0.2104, 0.3836, 0], ["Pd", "4h", 0.0533, 0.7499, 0.5], ["In", "2d", 0, 0.5, 0.5]], "relaxed_in": "r²SCAN", "starting_structure": "a calculated one from the Alexandria database"}, "values": {"plasma_frequency_eV": 2.56, "rms_fermi_velocity_1e5_m_per_s": 2.48, "resistivity_times_mean_free_path_1e-16_ohm_m2": 21.2, "lowest_plasma_frequency_eV": 2.24, "highest_plasma_frequency_eV": 2.71, "resistivity_times_mean_free_path_along_best_axis_1e-16_ohm_m2": 18.1, "resistivity_times_mean_free_path_along_worst_axis_1e-16_ohm_m2": 27.3}, "ground_state": {"method": "r²SCAN", "program": "dft", "energy_above_hull_meV_per_atom": 19, "magnetic_order": "none"}, "notes_on_the_results": {"notes": ["The plasma frequency is 2.71 eV along c, 2.69 along a and 2.24 along b, with a root mean square of 2.56. On their own k-mesh, these sums have 0.67 states per eV and atom at the Fermi level.", "The resistivity times λ is 18.1 × 10⁻¹⁶ Ω m² along c, 20.1 along a and 27.3 along b, with a harmonic mean of 21.2."]}, "run_times": {"this_property": ["r²SCAN single point with band energies, 13 runs (16 atoms, 180 k-points): from 14 s (bands at 150 k-points) to 1.8 min (bands at 320 k-points) on 16 vCPUs, summing to 11 min.", "BoltzTraP2, band interpolation and Boltzmann transport, 5 runs (16 atoms, 8 bands): from 3 s (64 irreducible k-points) to 29 s (2,424 irreducible k-points) on 4 vCPUs (Intel Xeon), summing to 44 s.", "Together these used 2.9 vCPU-hours."]}}